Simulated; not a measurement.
{"formula": "La4Co2Ag", "space_group": "Cmcm", "property": "magnetic ground state among collinear orders", "method": {"name": "r²SCAN", "program": "dft", "known_error": "On metals of V to Ni other than oxides and halides in our tests, it told rightly whether a magnet has a net moment or is an antiferromagnet in 82 of 96, made strong magnets' net moments 14% too large on average, and gave moments to 13 of 22 that have no magnetic order. Its competing phases and elements may have used any of our builds. Put on one zero, their energies agreed within 0.13 meV per atom in nine of ten, but about one magnetic run in fifty ended in another state."}, "notes": ["r²SCAN puts the magnetic metals Cr, Fe and Co too low in energy beside many of their compounds, so one that has been made can seem unstable, most of all where that element is among its competing phases."], "structure": {"cell": {"a": 4.685, "b": 11.945, "c": 13.287}, "sites": [["La", "4a", 0, 0, 0], ["La", "4c", 0, 0.4103, 0.25], ["La", "8f", 0, 0.2806, 0.6042], ["Co", "8f", 0, 0.3961, 0.0453], ["Ag", "4c", 0, 0.1063, 0.25]], "relaxed_in": "r²SCAN", "starting_structure": "a calculated one from the Alexandria database"}, "values": {"magnetic_order": "none", "kind_of_order_is_decided_in_this_method": true, "net_moment_μB_per_formula_unit": 0.0}, "ground_state": {"method": "r²SCAN", "program": "dft", "energy_above_hull_meV_per_atom": 76}, "notes_on_the_results": {"notes": ["No lower state came from starting with parallel or opposed spins."]}}